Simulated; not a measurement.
{"formula": "Ta2Ni3S8", "space_group": "Pbam", "property": "point defect", "of": {"defect": "interstitial H"}, "method": {"name": "DD-RSH-CAM supercell at one k-point, with the atoms held where r²SCAN left them after a search in PBEsol, and corrected for its size", "program": "VASP 6.6.1, with our DFT code for the band gap and the permittivities, and pydefect 0.10.1 for the correction"}, "notes": ["Charges from +1 to −1 were calculated, in a supercell of 78 atoms whose images lie 10.0 Å apart. There, at one mean-value k-point, away from Γ, VASP relaxed twelve defect structures with PBEsol, and then, with r²SCAN, the best at each charge that the defect held. A relaxation stops, often at its first step in the second functional, once it is predicted to gain under 4 meV more in the first or 8 meV in the second, and that gain is counted. One that runs out of steps may have up to 50 meV left. The size correction (after Kumagai and Oba) uses a static permittivity of 12.1 to 17.7 by axis.", "VASP then ran DD-RSH-CAM on three of the defect's structures and on the perfect cell, with the atoms held. Those are the states that were stable in r²SCAN or might become so, and the hybrid hasn't tested any other charge. The valence-band top is the perfect cell's highest level, moved by r²SCAN's step from its k-point to the true top, and the gap of 0.9 eV is DD-RSH-CAM's by our DFT code. These values leave out spin–orbit coupling, which hardly changes the ground state's gap. DD-RSH-CAM's share of exact exchange falls from 100% at short range to 8% at long range, which is the inverse of the crystal's electronic permittivity, and is half way between at 0.4 Å. Where a band edge is made of d levels whose shell isn't full, DD-RSH-CAM's gap can be far too wide: by 1 to 3 eV in the monoxides from MnO to NiO (Liu et al., 2020, J. Phys.: Condens. Matter 32, 015502). In our tests it is 0.7 eV too wide in TiO₂, whose shell is empty, and in LiCoO₂, whose cobalt has no moment, it is 6.5 eV where HSE06 gives 4.2.", "Only its likeliest places were calculated, so a lower one may have been missed."], "caution": "Some of these results are doubtful; see the notes after them.", "structure": {"cell": {"a": 10.36, "b": 14.264, "c": 3.327}, "sites": [["Ni", "2a", 0, 0, 0], ["Ni", "4g", 0.1484, 0.2681, 0], ["Ta", "4h", 0.1888, 0.8742, 0.5], ["S", "4g", 0.015, 0.8455, 0], ["S", "4g", 0.2122, -0.0002, 0], ["S", "4h", 0.0788, 0.3604, 0.5], ["S", "4h", 0.2321, 0.7086, 0.5]], "relaxed_in": "r²SCAN", "starting_structure": "a measured one from the Crystallography Open Database"}, "values": {"stable_charges": null, "transition_levels": null}, "ground_state": {"method": "r²SCAN", "program": "our DFT code", "energy_above_hull_meV_per_atom": 0, "magnetic_order": "none"}, "notes_on_the_results": {"notes": ["Its levels in DD-RSH-CAM aren't settled, since not every run finished soundly.", "Counting from the valence-band top, the study from r²SCAN's energies, in HSE06's gap of 1.1 eV, has (+1/0) at 0.76 eV. That puts (+1/0) 0.32 eV below HSE06's conduction-band bottom. That study's energy at a charge of 0 isn't plain r²SCAN's, whose self-interaction tends to spread a carrier. The trapped electron's energy is taken from its orbital, as calculated in the same structure without that carrier. Not all of that study's levels are settled.", "These further numbers aren't settled. By DD-RSH-CAM's own states, at +1 and 0, (+1/0) lies 2.45 eV inside the valence band, and the charge is 0 throughout the gap. A level so far inside a band says little of the defect, since one of its two states is then far from the lowest at its charge.", "The remaining notes are on the crystal's structure and ground state.", "At its size, the gap in r²SCAN is typically 20 to 40% too narrow, by our tests, and can be under half the real one."], "on_the_method": {"known_error": "This sort of defect wasn't checked systematically, but donors' levels deeper than 0.1 eV were 0.4 eV from measured ones on average, and anion vacancies' 0.2 eV."}}, "run_times": {"this_property": ["Our DFT code, r²SCAN DFPT permittivity and Born charges with their ground state (26 atoms, 60 k-points, 144-point k-mesh for the density and further k-points of its own for the field's response): 4.7 min on 16 vCPUs (AMD EPYC).", "Our DFT code, RPA@r²SCAN dielectric matrix at one q-point with its ground state (26 atoms, 3 k-points, 2,051 empty bands, 150 eV screening cutoff): 2.3 min on 16 vCPUs (AMD EPYC).", "Our DFT code, DD-RSH-CAM single point, 2 runs (26 atoms, 32 k-points): 4.1 to 4.2 min each on 32 vCPUs (AMD EPYC).", "Our DFT code, DD-RSH-CAM's screened stand-in single point with band energies (26 atoms, 32 k-points, bands at 6 k-points): 6.5 min on 32 vCPUs (AMD EPYC).", "Our DFT code, HSE06 single point with band energies (26 atoms, 32 k-points, bands at 6 k-points): 5.5 min on 32 vCPUs (AMD EPYC).", "Our DFT code, HSE06 single point (26 atoms, 32 k-points): 3.2 min on 32 vCPUs (AMD EPYC).", "Our DFT code, r²SCAN single point with band energies (26 atoms, 40 k-points, bands at 4 k-points): 34 s on 4 vCPUs (AMD EPYC).", "Our DFT code, r²SCAN DFPT Γ-point phonons, permittivity and Born charges with their ground state (26 atoms, 60 k-points, 144-point k-mesh for the density and further k-points of its own for the field's response): 17 s on one H100 GPU.", "pydefect, finite-size charge corrections, 19 runs: 2 to 6 s each on 4 vCPUs (AMD EPYC), summing to 60 s.", "Its runs, timed or not, include those on the perfect crystal, and the semilocal search for the defect's structures."]}}